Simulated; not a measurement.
{"formula": "Sr3WN3", "space_group": "Cmcm", "property": "Bader charges", "method": {"name": "r²SCAN, with Bader's analysis of the density", "program": "our DFT code", "known_error": "In our tests on over 100 crystals, our DFT code's and VASP's mean charges of an element differed by 0.01 e in the median, and by about 0.3 e at most, in perchlorates, where our DFT code's match a calculation with all the electrons."}, "notes": ["A Bader charge is not an oxidation state: in a salt it's usually smaller, and in an alloy it also counts how the atoms share the space.", "Our own script averages the atoms' charges, and gives any maximum of the density on a bond between two like atoms of a non-metal or metalloid to those atoms.", "Electrons between the atoms, as in an electride, count as an atom's unless the density has a maximum there.", "The values leave out spin–orbit coupling."], "caution": "The crystal's structure or ground state is in some doubt; see the notes after the results.", "structure": {"cell": {"a": 8.97, "b": 11.03, "c": 5.535}, "sites": [["Sr", "4c", 0, 0.1101, 0.25], ["Sr", "8g", 0.2079, 0.3867, 0.25], ["W", "4c", 0, 0.6983, 0.25], ["N", "4c", 0, 0.8694, 0.25], ["N", "8g", 0.1886, 0.6239, 0.25]], "relaxed_in": "r²SCAN", "starting_structure": "a guess, made by putting other elements into a known structure and scaling its cell"}, "values": {"mean_charges_e": {"Sr": 1.37, "W": 1.08, "N": -1.73}, "mean_basin_volumes_Å3": {"Sr": 19.0, "W": 23.2, "N": 18.9}}, "ground_state": {"method": "r²SCAN", "program": "our DFT code", "energy_above_hull_meV_per_atom": 70, "magnetic_order": "ferromagnetic", "kind_of_order_is_decided_in_this_method": false}, "notes_on_the_results": {"notes": ["The remaining notes are on the crystal's structure and ground state.", "Another structure of this formula, one from the Materials Project in space group P6_3/m, lies 31 meV per atom below the crystal.", "The magnetic order is undecided, since a rougher run with opposed spins, which are slight within the atomic spheres, ended near or below parallel spins and wasn't followed up. DFT often gives a metal weak moments that the real one lacks, so this one's may not be real."]}, "run_times": {"this_property": ["Our DFT code, r²SCAN single point with Bader charges (14 atoms, 336 k-points, spin-polarised): 48 s on 16 vCPUs (Intel Xeon)."]}}